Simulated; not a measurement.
{"formula": "NaH4F5", "space_group": "I4_1/a", "property": "electric field gradients and quadrupole couplings", "method": {"name": "r²SCAN", "program": "dft", "known_error": "In our tests on 74 crystals, 83 quadrupole couplings of various elements lay typically 10% from the measured ones, and within 25% four times in five, though small ones can be far off."}, "notes": ["The gradients are for atoms at rest. Vzz is the tensor's principal value of largest size. A coupling is the size of eQVzz/h, for the isotope's tabulated quadrupole moment Q (Stone, IAEA, INDC(NDS)-0833, 2021). A site's number counts its element's sites in the structure's order.", "Our tests had no ²H.", "The remaining notes are on the crystal's structure and ground state.", "The gap of a halide in r²SCAN is typically 25 to 35% too narrow, by our tests."], "structure": {"origin_choice": 2, "cell": {"a": 5.938, "c": 11.539}, "sites": [["Na", "4a", 0, 0.25, 0.125], ["H", "16f", 0.1219, 0.0775, 0.6889], ["F", "4b", 0, 0.25, 0.625], ["F", "16f", 0.2126, 0.0442, 0.9801]], "relaxed_in": "r²SCAN", "starting_structure": "a calculated one from the Open Quantum Materials Database"}, "values": {"sites": {"Na": {"Vzz_1e21_V_per_m2": -0.189, "asymmetry": 0.0, "Vzz_axis": "along c", "isotope": "23Na", "quadrupole_coupling_size_MHz": 0.474, "highest_NQR_line_MHz": 0.237}, "H": {"Vzz_1e21_V_per_m2": 2.86, "asymmetry": 0.01, "isotope": "2H", "quadrupole_coupling_size_MHz": 0.197, "highest_NQR_line_MHz": 0.148}, "F1": {"Vzz_1e21_V_per_m2": -1.74, "asymmetry": 0.0}, "F2": {"Vzz_1e21_V_per_m2": 19.1, "asymmetry": 0.08}}}, "ground_state": {"method": "r²SCAN", "program": "dft", "energy_above_hull_meV_per_atom": 0, "magnetic_order": "none"}, "run_times": {"this_property": ["r²SCAN single point with electric field gradients (20 atoms, 200 k-points): 11 s on 4 vCPUs (Intel Xeon)."]}}